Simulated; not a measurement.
{"formula": "Zn3(PO4)2", "space_group": "P2_1/c", "property": "Raman spectrum", "method": {"name": "harmonic modes at Γ, from force constants, Born charges and Raman tensors by perturbation theory in r²SCAN, with Placzek's formula for a powder's areas at 532 nm and 300 K, off resonance", "program": "The DFT code, with our own scripts for the modes, their symmetries and their areas", "known_error": "In our tests on 40 insulators, half of 110 measured Raman lines were met within 1.4%, and nine in ten within 7%; the line of largest area was the one that is measured strongest in 8 of 10 crystals (whose spectra we took from memory), and no efficiency was set against a measured one."}, "notes": ["Strongest means of largest area. Widths aren't calculated, and a narrow line may stand taller.", "Only a few kinds of bond are examined in naming a mode's motion, so it may also stretch others.", "The remaining notes are on the crystal's structure and ground state.", "The gap in r²SCAN is typically 20 to 30% too narrow, by our tests."], "caution": "Some of these results are doubtful; see the notes after them.", "values": {"lines_allowed_by_symmetry": 36, "strongest_line_cm-1": 949, "strongest_line_percent_of_area": 21, "strongest_line_efficiency_1e-9_per_cm_per_sr": 30, "total_efficiency_1e-9_per_cm_per_sr": 140, "lines": [{"frequency_cm-1": 83, "symmetry": "Bg", "area_percent_of_strongest": 16, "kinetic_energy_and_motion": "Zn 70%, O 21%"}, {"frequency_cm-1": 87, "symmetry": "Ag", "area_percent_of_strongest": 3, "kinetic_energy_and_motion": "Zn 78%, O 15%"}, {"frequency_cm-1": 95, "symmetry": "Ag", "area_percent_of_strongest": 15, "kinetic_energy_and_motion": "Zn 52%, O 36%"}, {"frequency_cm-1": 116, "symmetry": "Bg", "area_percent_of_strongest": 2, "kinetic_energy_and_motion": "Zn 60%, O 29%"}, {"frequency_cm-1": 137, "symmetry": "Ag", "area_percent_of_strongest": 6, "kinetic_energy_and_motion": "O 63%, Zn 21%, P 16%"}, {"frequency_cm-1": 146, "symmetry": "Bg", "area_percent_of_strongest": "<1", "kinetic_energy_and_motion": "O 91%; turns PO₄ groups"}, {"frequency_cm-1": 150, "symmetry": "Ag", "area_percent_of_strongest": 45, "kinetic_energy_and_motion": "O 71%, Zn 18%"}, {"frequency_cm-1": 152, "symmetry": "Ag", "area_percent_of_strongest": 14, "kinetic_energy_and_motion": "O 64%, Zn 20%, P 16%"}, {"frequency_cm-1": 191, "symmetry": "Bg", "area_percent_of_strongest": 1, "kinetic_energy_and_motion": "O 66%, Zn 19%, P 16%"}, {"frequency_cm-1": 208, "symmetry": "Bg", "area_percent_of_strongest": 2, "kinetic_energy_and_motion": "Zn 62%, O 33%"}, {"frequency_cm-1": 223, "symmetry": "Ag", "area_percent_of_strongest": 12, "kinetic_energy_and_motion": "O 62%, Zn 36%"}, {"frequency_cm-1": 235, "symmetry": "Bg", "area_percent_of_strongest": "<1", "kinetic_energy_and_motion": "O 67%, P 26%; shifts PO₄ groups"}, {"frequency_cm-1": 257, "symmetry": "Ag", "area_percent_of_strongest": 6, "kinetic_energy_and_motion": "O 81%; turns PO₄ groups"}, {"frequency_cm-1": 280, "symmetry": "Bg", "area_percent_of_strongest": 3, "kinetic_energy_and_motion": "O 57%, Zn 39%"}, {"frequency_cm-1": 286, "symmetry": "Ag", "area_percent_of_strongest": 29, "kinetic_energy_and_motion": "O 63%, Zn 25%"}, {"frequency_cm-1": 304, "symmetry": "Bg", "area_percent_of_strongest": 5, "kinetic_energy_and_motion": "O 74%, Zn 23%"}, {"frequency_cm-1": 345, "symmetry": "Bg", "area_percent_of_strongest": 2, "kinetic_energy_and_motion": "O 73%, P 24%; stretches Zn–O"}, {"frequency_cm-1": 351, "symmetry": "Ag", "area_percent_of_strongest": 10, "kinetic_energy_and_motion": "O 66%, Zn 24%; stretches Zn–O"}, {"frequency_cm-1": 433, "symmetry": "Bg", "area_percent_of_strongest": 5, "kinetic_energy_and_motion": "O 90%; bends PO₄ groups"}, {"frequency_cm-1": 441, "symmetry": "Ag", "area_percent_of_strongest": 7, "kinetic_energy_and_motion": "O 92%; bends PO₄ groups"}, {"frequency_cm-1": 483, "symmetry": "Ag", "area_percent_of_strongest": 5, "kinetic_energy_and_motion": "O 95%; bends PO₄ groups"}, {"frequency_cm-1": 499, "symmetry": "Bg", "area_percent_of_strongest": 2, "kinetic_energy_and_motion": "O 92%; bends PO₄ groups"}, {"frequency_cm-1": 554, "symmetry": "Ag", "area_percent_of_strongest": 11, "kinetic_energy_and_motion": "O 63%, P 35%; bends PO₄ groups"}, {"frequency_cm-1": 555, "symmetry": "Bg", "area_percent_of_strongest": "<1", "kinetic_energy_and_motion": "O 68%, P 31%; bends PO₄ groups"}, {"frequency_cm-1": 592, "symmetry": "Ag", "area_percent_of_strongest": 9, "kinetic_energy_and_motion": "O 69%, P 30%; bends PO₄ groups"}, {"frequency_cm-1": 601, "symmetry": "Bg", "area_percent_of_strongest": 7, "kinetic_energy_and_motion": "O 79%, P 19%; bends PO₄ groups"}, {"frequency_cm-1": 616, "symmetry": "Ag", "area_percent_of_strongest": 6, "kinetic_energy_and_motion": "O 80%, P 19%; bends PO₄ groups"}, {"frequency_cm-1": 626, "symmetry": "Bg", "area_percent_of_strongest": 2, "kinetic_energy_and_motion": "O 83%, P 15%; bends PO₄ groups"}, {"frequency_cm-1": 949, "symmetry": "Ag", "area_percent_of_strongest": 100, "kinetic_energy_and_motion": "O 74%, P 26%; stretches P–O"}, {"frequency_cm-1": 965, "symmetry": "Bg", "area_percent_of_strongest": 3, "kinetic_energy_and_motion": "O 93%; stretches P–O"}, {"frequency_cm-1": 1015, "symmetry": "Ag", "area_percent_of_strongest": 86, "kinetic_energy_and_motion": "O 82%, P 18%; stretches P–O"}, {"frequency_cm-1": 1021, "symmetry": "Ag", "area_percent_of_strongest": 25, "kinetic_energy_and_motion": "O 62%, P 38%; stretches P–O antisymmetrically"}, {"frequency_cm-1": 1035, "symmetry": "Bg", "area_percent_of_strongest": 3, "kinetic_energy_and_motion": "O 59%, P 40%; stretches P–O antisymmetrically"}, {"frequency_cm-1": 1076, "symmetry": "Ag", "area_percent_of_strongest": 18, "kinetic_energy_and_motion": "O 63%, P 37%; stretches P–O antisymmetrically"}, {"frequency_cm-1": 1093, "symmetry": "Bg", "area_percent_of_strongest": 7, "kinetic_energy_and_motion": "O 63%, P 37%; stretches P–O antisymmetrically"}, {"frequency_cm-1": 1119, "symmetry": "Bg", "area_percent_of_strongest": 11, "kinetic_energy_and_motion": "O 62%, P 38%; stretches P–O antisymmetrically"}], "optical_modes_by_where_symmetry_allows_them": {"Raman": "18Ag + 18Bg", "infrared": "20Au + 19Bu"}, "mean_electronic_permittivity": 2.82}, "structure": {"cell": {"a": 5.042, "b": 8.426, "c": 8.656, "beta": 119.97}, "sites": [["Zn", "2a", 0, 0, 0], ["Zn", "4e", 0.0419, 0.1386, 0.6187], ["P", "4e", 0.3367, 0.6912, 0.3046], ["O", "4e", 0.184, 0.6425, 0.7487], ["O", "4e", 0.1923, 0.5794, 0.1411], ["O", "4e", 0.2753, 0.6315, 0.4503], ["O", "4e", 0.3167, 0.1976, 0.1261]], "relaxed_in": "r²SCAN", "starting_structure": "a calculated one from the Materials Project"}, "ground_state": {"method": "r²SCAN", "program": "dft", "energy_above_hull_meV_per_atom": 0, "magnetic_order": "none"}, "notes_on_the_results": {"notes": ["The line at 1015 cm⁻¹ is 86% as strong as the strongest, so a small error could make them change places.", "In the vibration at 949 cm⁻¹, with the largest move of an atom taken as 0.1 Å, the first-order changes of length include 0.00 to +0.14 Å for P–O (1.53 to 1.56 Å long, and changing most at 1.56) and −0.07 to −0.01 Å for Zn–O (1.93 to 2.22 Å long, and changing most at 2.22).", "For the three strongest lines, the sites with at least 15% of the kinetic energy are: O1 (64%) and P (26%) in the Ag line at 949 cm⁻¹; O4 (37%), O2 (22%), O3 (21%) and P (18%) in the Ag line at 1015 cm⁻¹; O2 (26%), O1 (22%), Zn2 (18%) and O3 (16%) in the Ag line at 150 cm⁻¹. An element's sites are numbered in the structure's order.", "A separate calculation of its harmonic spectrum, by frozen waves, found no imaginary mode at its own wavevectors."]}, "run_times": {"this_property": ["r²SCAN DFPT Γ-point phonons, permittivity and Born charges with their ground state (26 atoms, 36 k-points, further k-points of its own for the field's response): 93 s on 16 vCPUs (AMD EPYC).", "r²SCAN DFPT Raman tensors and χ⁽²⁾ with their ground state (26 atoms, 12 k-points, 45-point k-mesh for the density and further k-points of its own for the field's response): 1.8 min on 16 vCPUs (AMD EPYC).", "Together these used 54 vCPU-minutes."]}}